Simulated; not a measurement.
{"formula": "Mg14ZrCu", "space_group": "P-6m2", "property": "plasma frequency and Fermi velocity", "method": {"name": "r²SCAN", "program": "The DFT code and BoltzTraP2 26.3.1", "known_error": "In our tests on 28 metals, its plasma frequencies missed the measured ones by 13% in the median and were mostly too high, most of all in the magnets Fe and FeSn, at 1.7 and 2.6 times the measured."}, "notes": ["BoltzTraP2 interpolated the bands from 336 irreducible k-points. The sums over the Fermi surface are at 300 K, without spin–orbit coupling. The plasma frequency is Drude's, unscreened. All electrons are taken to have one mean free path λ, which isn't calculated. Correlations that make electrons heavier are left out."], "structure": {"cell": {"a": 6.309, "c": 9.993}, "sites": [["Mg", "2g", 0, 0, 0.2392], ["Mg", "3j", 0.8275, 0.1725, 0], ["Mg", "3k", 0.8362, 0.1638, 0.5], ["Mg", "6n", 0.4935, 0.5065, 0.2585], ["Zr", "1c", "1/3", "2/3", 0], ["Cu", "1d", "1/3", "2/3", 0.5]], "relaxed_in": "r²SCAN", "starting_structure": "a calculated one from the Alexandria database"}, "values": {"plasma_frequency_eV": 4.01, "rms_fermi_velocity_1e5_m_per_s": 5.92, "resistivity_times_mean_free_path_1e-16_ohm_m2": 19.7, "lowest_plasma_frequency_eV": 2.99, "highest_plasma_frequency_eV": 4.43, "resistivity_times_mean_free_path_along_best_axis_1e-16_ohm_m2": 16.9, "resistivity_times_mean_free_path_along_worst_axis_1e-16_ohm_m2": 29.5}, "ground_state": {"method": "r²SCAN", "program": "dft", "energy_above_hull_meV_per_atom": 62, "magnetic_order": "none"}, "notes_on_the_results": {"notes": ["The plasma frequency is 4.43 eV in the ab plane and 2.99 along c, with a root mean square of 4.01. On their own k-mesh, these sums have 0.38 states per eV and atom at the Fermi level.", "The resistivity times λ is 16.9 × 10⁻¹⁶ Ω m² in the ab plane and 29.5 along c, with a harmonic mean of 19.7."]}, "run_times": {"this_property": ["r²SCAN single point with band energies, 7 runs (16 atoms, 196 k-points): from 15 s (bands at 30 k-points) to 48 s (bands at 320 k-points) on 16 vCPUs, summing to 3.6 min.", "BoltzTraP2, band interpolation and Boltzmann transport, 4 runs (16 atoms, 9 bands): from 5 s (30 irreducible k-points) to 7 s (162 irreducible k-points) on 4 vCPUs (AMD EPYC), summing to 22 s.", "Together these used 59 vCPU-minutes."]}}